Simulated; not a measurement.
{"formula": "Bi2InSe4", "space_group": "R-3m", "property": "plasma frequency and Fermi velocity", "method": {"name": "r²SCAN+rVV10", "program": "The DFT code and BoltzTraP2 26.3.1", "known_error": "In our tests on 28 metals, its plasma frequencies missed the measured ones by 13% in the median and were mostly too high, most of all in the magnets Fe and FeSn, at 1.7 and 2.6 times the measured."}, "notes": ["BoltzTraP2 interpolated the bands from 338 irreducible k-points. The sums over the Fermi surface are at 300 K, without spin–orbit coupling. The plasma frequency is Drude's, unscreened. All electrons are taken to have one mean free path λ, which isn't calculated. Correlations that make electrons heavier are left out."], "structure": {"cell": {"a": 4.154, "c": 38.913}, "sites": [["Bi", "6c", 0, 0, 0.4261], ["In", "3a", 0, 0, 0], ["Se", "6c", 0, 0, 0.1322], ["Se", "6c", 0, 0, 0.2917]], "relaxed_in": "r²SCAN+rVV10", "starting_structure": "a calculated one from the Alexandria database"}, "values": {"plasma_frequency_eV": 2.84, "rms_fermi_velocity_1e5_m_per_s": 3.09, "resistivity_times_mean_free_path_1e-16_ohm_m2": 20.4, "lowest_plasma_frequency_eV": 2.83, "highest_plasma_frequency_eV": 2.85, "resistivity_times_mean_free_path_along_best_axis_1e-16_ohm_m2": 19.4, "resistivity_times_mean_free_path_along_worst_axis_1e-16_ohm_m2": 21.0}, "ground_state": {"method": "r²SCAN+rVV10", "program": "dft", "energy_above_hull_meV_per_atom": 65, "magnetic_order": "none"}, "notes_on_the_results": {"notes": ["The plasma frequency is 2.83 eV in the ab plane and 2.85 along c, with a root mean square of 2.84.", "The resistivity times λ is 21.0 × 10⁻¹⁶ Ω m² in the ab plane and 19.4 along c, with a harmonic mean of 20.4."]}, "run_times": {"this_property": ["r²SCAN+rVV10 single point with band energies (7 atoms, 256 k-points, bands at 49 k-points): 13 s on 4 vCPUs (AMD EPYC).", "r²SCAN+rVV10 single point with band energies, 4 runs (7 atoms, 256 k-points): from 7 s (bands at 111 k-points) to 13 s (bands at 320 k-points) on 16 vCPUs (AMD EPYC), summing to 46 s.", "BoltzTraP2, band interpolation and Boltzmann transport, 3 runs (7 atoms, 2 bands): from 3 s (49 irreducible k-points) to 3 s (338 irreducible k-points) on 4 vCPUs (AMD EPYC), summing to 9 s.", "Together these used 14 vCPU-minutes."]}}